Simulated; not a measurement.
{"material": "amorphous Ga₂O₃", "defect": "Cl in place of O", "method": "These results are calculated by density functional theory, in the hybrid HSE06 unless a key names another functional. The film is modelled by 6 periodic cells, with no surface, which were chosen from 8 for a low energy and a wide gap. First the learned potential PET-MAD-S 1.6 quenched them from the melt at about 50 K/ps, with springs to keep hot anions from pairing. r²SCAN then aged each by keeping whichever of over 100 local disturbances lowered it, and r²SCAN+rVV10 relaxed it to zero stress. Plain r²SCAN then relaxed its atoms once more. Each site is a random O atom of a cell. The film only relaxes about the defect, and isn't melted or annealed with it, so an impurity that was there during growth may be bonded otherwise. Our plane-wave PAW DFT code relaxed each charge at fixed volume and spin, first in r²SCAN (500 eV) from distorted starts and from the neighbouring charges' structures, and then in HSE06 (450 eV) from the best of those, at the k-point (¼, ¼, ¼), with Γ too for the band edges. Spin–orbit coupling and zero-point motion are left out. Charged cells have Kumagai and Oba's correction, and vertical levels that of Gake et al., both in our own code, with the film's dielectric constants from perturbation theory in r²SCAN, at Γ in one to three of its cells.", "known_error": "In our tests, mostly on vacancies, H and main-group guests in oxides and nitrides, a site's thermodynamic level in HSE06 moved by 0.05 eV in VASP at the same structures (root mean square), by 0.2 in a cell four times as large, and by 0.2 with 60% more starts, which moved a mean of six sites by 0.1. Most hardly moved, and a few by 1 eV or more. Those starts moved HSE06's vertical levels by 0.4 eV, and formation energies in both HSE06 and r²SCAN by 0.2, apart from two sites in Si₃N₄. Where we compared them, HSE06's gaps of such cells lay from about 1.5 eV under measured ones (SiO₂ and AlN) to about 1 over (Nb₂O₅), so whether a level near an edge is in a real film's gap isn't settled.", "check_against_measurements": "In HSE06, eleven vertical levels in amorphous oxides were 0.9 eV from measured absorption, photoemission and detrapping energies (root mean square), which misses our bar of 0.6, though an absorption also has the attraction that these leave out. The error in a change was 1.2 eV, against 2.1 for predicting none. HSE06's thermodynamic levels in two silicate glasses failed against redox potentials in melts: under 80% of pairs were in order, and changes were worse than predicting none. A melt compensates each charge and these cells don't, and the errors follow the defect's charge, by about 1 eV for each unit.", "definitions": "A level is the Fermi level at which two relaxed charges are equal in energy, whatever barrier lies between them. A vertical level keeps the atoms of its first charge, and has no attraction between electron and hole. Each method's edges are its own highest filled and lowest empty levels of the same cell with nothing added. They can be tail states, and they and the film's own traps can lie on the miscoordinated atoms that a fast quench leaves. U is the level at which a charge gains an electron less that at which it loses one. It is given only at sites where every carrier is on or beside the defect, so its mean needn't be the difference of the mean levels. A carrier counts as spread if under about half of it lies in a sphere of 15 atoms' volume. So small a cell can't hold a shallow, hydrogen-like state. A state with no unpaired electron is spin-restricted. Each method has its own state of each charge, which is the lowest that it found, except that one with a spread carrier has to be 0.7 eV lower to count, and one with a carrier trapped elsewhere 0.5 eV. Charges that weren't tried can be lower, as the film itself can trap further carriers. A bond is any contact within 0.45 Å of the covalent radii's sum that no third atom bridges at over 80°. Formation energies have the Fermi level at the method's own valence edge, and exchange atoms with Cl₂ molecules and O₂ molecules. They leave out what the glass itself gained, where undoing the defect shows a gain. An atom's spin or share is that in its Voronoi cell.", "charges_tried": ["+1", "0", "−1"], "site": "2 of 6", "place_angstrom": [3.24, 6.23, 10.67], "bonds_of_the_O_that_was_there_in_r2scan": "Ga at 1.80, Ga at 1.91, Ga at 1.98 Å", "the_host_cells_atoms_by_number_of_bonds_in_r2scan": {"Ga": {"4": 19, "5": 19, "6": 4}, "O": {"2": 2, "3": 53, "4": 8}}, "structure_before_relaxing_made_from_the_r2scan_host": {"lattice_angstrom": [[10.772, 0.074, 0.26], [0.074, 10.744, 0.221], [0.26, 0.223, 10.659]], "positions_angstrom": {"Ga1": [8.66, 9.15, 8.93], "Ga2": [5.09, 0.14, 0.2], "Ga3": [2.61, 4.61, 4.23], "Ga4": [6.27, 3.37, 10.54], "Ga5": [1.39, 2.46, 10.1], "Ga6": [2.58, 6.67, 6.36], "Ga7": [7.23, 2.0, 4.93], "Ga8": [5.84, 1.56, 8.2], "Ga9": [10.03, 5.46, 1.34], "Ga10": [8.7, 2.37, 1.81], "Ga11": [0.92, 3.1, 2.36], "Ga12": [4.63, 1.23, 5.63], "Ga13": [4.9, 5.85, 9.79], "Ga14": [5.24, 5.26, 2.27], "Ga15": [0.95, 8.96, 5.02], "Ga16": [7.4, 4.46, 7.57], "Ga17": [3.65, 9.39, 5.98], "Ga18": [5.76, 6.94, 7.0], "Ga19": [5.61, 9.08, 8.8], "Ga20": [10.11, 10.98, 7.26], "Ga21": [9.74, 5.95, 9.29], "Ga22": [10.93, 10.79, 10.36], "Ga23": [0.41, 8.39, 1.91], "Ga24": [4.31, 2.28, 2.69], "Ga25": [1.49, 1.57, 4.85], "Ga26": [3.27, 7.55, 3.47], "Ga27": [2.95, 7.79, 0.25], "Ga28": [2.09, 5.26, 9.38], "Ga29": [6.81, 7.63, 3.38], "Ga30": [5.12, 10.07, 3.13], "Ga31": [4.14, 4.08, 7.22], "Ga32": [7.16, 9.95, 5.97], "Ga33": [2.99, 10.2, 9.19], "Ga34": [10.86, 6.23, 4.3], "Ga35": [8.72, 1.88, 9.46], "Ga36": [8.7, 7.21, 5.88], "Ga37": [10.79, 3.38, 7.6], "Ga38": [7.86, 4.56, 4.27], "Ga39": [0.92, 8.17, 8.23], "Ga40": [8.25, 9.91, 1.34], "Ga41": [9.87, 0.3, 3.76], "Ga42": [7.17, 7.0, 0.48], "O43": [4.91, 7.31, 8.68], "O44": [9.12, 5.75, 4.71], "O45": [6.49, 4.9, 9.56], "O46": [9.9, 7.72, 8.8], "O47": [0.0, 9.32, 3.41], "O48": [5.4, 2.18, 4.23], "O49": [10.19, 9.26, 0.9], "O50": [7.25, 8.33, 9.73], "O51": [1.88, 8.6, 6.65], "O52": [7.67, 6.41, 7.15], "O53": [7.63, 8.35, 4.84], "O54": [10.49, 6.78, 2.52], "O55": [9.76, 1.83, 7.86], "O56": [1.87, 6.68, 4.57], "O57": [4.22, 7.48, 5.95], "O58": [7.63, 2.39, 0.34], "O59": [6.4, 0.94, 6.41], "O60": [3.78, 5.7, 3.22], "O61": [2.92, 0.62, 5.48], "O62": [0.81, 2.96, 5.79], "O63": [2.79, 2.83, 3.59], "O64": [4.08, 10.0, 7.77], "O65": [4.41, 2.29, 7.21], "O66": [2.99, 4.82, 6.01], "O67": [8.68, 9.83, 7.24], "O68": [0.93, 4.59, 3.46], "O69": [6.25, 10.74, 9.34], "O70": [5.49, 6.38, 0.83], "O71": [2.75, 9.14, 4.31], "O72": [7.65, 3.6, 5.84], "O73": [6.44, 10.37, 1.71], "O74": [6.34, 8.75, 7.12], "O75": [7.81, 8.09, 1.88], "O76": [0.24, 10.02, 8.37], "O77": [5.3, 10.18, 4.97], "O78": [8.8, 10.69, 10.13], "O79": [8.27, 0.46, 4.75], "O80": [1.9, 0.68, 9.81], "O81": [10.39, 1.86, 10.51], "O82": [0.31, 10.75, 5.48], "O83": [5.05, 8.21, 3.03], "O84": [5.1, 2.04, 10.06], "O85": [1.62, 6.39, 7.92], "O86": [5.66, 5.04, 6.9], "O87": [9.98, 3.72, 1.88], "O88": [4.32, 9.54, 10.5], "O89": [10.46, 7.62, 5.7], "O90": [0.43, 1.56, 3.26], "O91": [6.69, 5.75, 3.37], "O92": [9.4, 4.57, 8.15], "O93": [3.77, 4.57, 8.93], "O94": [4.09, 0.6, 1.95], "O95": [7.28, 2.7, 8.48], "O96": [0.46, 5.71, 10.17], "O97": [2.0, 8.68, 9.66], "O98": [8.96, 0.56, 2.13], "O99": [8.76, 5.98, 10.94], "O100": [7.85, 2.97, 3.35], "O101": [5.19, 3.55, 1.62], "O102": [2.24, 8.05, 1.91], "O103": [1.3, 3.58, 8.66], "O104": [1.89, 3.05, 0.83], "Cl105": [3.24, 6.23, 10.67]}}, "gap_in_hse06_ev": 3.72, "gap_in_r2scan_ev": 2.51, "levels": [{"charges": "+1/0", "above_valence_edge_in_hse06_ev": 4.13, "below_conduction_edge_in_hse06_ev": -0.42, "notes_on_hse06": ["Here it lies above the conduction edge, so charge 0 is at best metastable.", "Here the spin changes on the atoms beside the Cl, and hardly on the Cl itself."]}, {"charges": "0/−1", "above_valence_edge_in_hse06_ev": 3.44, "below_conduction_edge_in_hse06_ev": 0.28, "notes_on_hse06": ["Here neither charge is the lowest anywhere in the gap.", "Here a carrier lies mainly on the film's atoms beyond the defect's first neighbours at charge −1, in a trap that the film has anyway or that the defect made."]}, {"charges": "+1/−1", "above_valence_edge_in_hse06_ev": 3.78, "below_conduction_edge_in_hse06_ev": -0.07, "above_valence_edge_in_r2scan_ev": 2.88, "notes_on_hse06": ["Here it lies above the conduction edge, so charge −1 is at best metastable.", "Here a carrier lies mainly on the film's atoms beyond the defect's first neighbours at charge −1, in a trap that the film has anyway or that the defect made."]}], "vertical_levels": [{"from_charge": "0", "to_charge": "+1", "above_valence_edge_in_hse06_ev": 2.58, "below_conduction_edge_in_hse06_ev": 1.14}], "states_in_hse06": [{"charge": "+1", "unpaired_electrons": 0, "lowest_of_the_charges_tried_at_fermi_levels": "throughout the gap", "formation_energy_in_hse06_ev": -0.7, "formation_energy_in_r2scan_ev": 0.09, "correction_included_in_hse06_ev": 0.25, "bonds_of_the_added_Cl": "Ga at 2.29, Ga at 2.48, Ga at 2.54 Å", "unpaired_electrons_tried_in_either_method": [0], "starts": {"HSE06": 2, "r²SCAN": 6}, "largest_force_ev_per_angstrom": 0.034, "relaxed_positions_of_atoms_that_moved_over_0.15_angstrom": {"Ga1": [8.48, 9.15, 8.91], "Ga19": [5.46, 9.14, 8.88], "Ga27": [2.92, 8.11, 0.28], "Ga28": [1.91, 5.09, 9.13], "Ga33": [2.47, 10.24, 8.69], "O76": [0.5, 10.13, 8.33], "O85": [1.51, 6.31, 7.78], "O88": [4.49, 9.5, 10.57], "O93": [3.71, 4.73, 8.92], "O96": [0.39, 5.64, 10.03], "O102": [2.21, 8.25, 1.94], "O103": [1.31, 3.41, 8.6], "Cl105": [3.01, 6.07, 11.2]}}, {"charge": "0", "unpaired_electrons": 1, "carriers": "on or beside the defect", "formation_energy_in_hse06_ev": 3.44, "bonds_of_the_added_Cl": "Ga at 2.41, Ga at 2.56 Å", "shortest_new_or_shortened_unbridged_contacts_between_the_films_cations": ["Ga13–Ga27 at 2.89 Å"], "atoms_with_most_spin": [{"atom": "Ga27", "spin": 0.4, "from_the_added_atom_angstrom": 2.6, "bonds": "O at 1.86, O at 1.91, O at 1.98, Cl at 2.56, Ga at 2.89 Å"}, {"atom": "Cl105", "spin": 0.12}], "unpaired_electrons_tried_in_either_method": [1], "starts": {"HSE06": 3, "r²SCAN": 13}, "largest_force_ev_per_angstrom": 0.033, "relaxed_positions_of_atoms_that_moved_over_0.15_angstrom": {"Ga21": [9.58, 5.96, 9.24], "Ga27": [3.11, 7.79, 0.28], "Ga28": [1.92, 5.17, 9.2], "O60": [3.85, 5.71, 3.35], "O88": [4.32, 9.69, 10.46], "O93": [3.72, 4.82, 8.91], "O96": [0.33, 5.68, 10.03], "O104": [1.91, 2.61, 1.01], "Cl105": [2.79, 5.57, 11.41]}}, {"charge": "−1", "unpaired_electrons": 0, "carriers": "some trapped elsewhere in the film", "formation_energy_in_hse06_ev": 6.87, "formation_energy_in_r2scan_ev": 5.85, "correction_included_in_hse06_ev": 0.07, "bonds_of_the_added_Cl": "Ga at 2.48, Ga at 2.66 Å", "shortest_new_or_shortened_unbridged_contacts_between_the_films_cations": ["Ga13–Ga27 at 2.46 Å"], "trapped_pairs": [{"what": "a pair of electrons", "mainly_on": [{"atom": "Ga27", "share": 0.29, "from_the_added_atom_angstrom": 2.9, "bonds": "O at 1.88, O at 1.95, O at 2.10, Ga at 2.46 Å"}, {"atom": "Ga13", "share": 0.14, "from_the_added_atom_angstrom": 3.1, "bonds": "O at 1.84, O at 1.87, O at 1.96, O at 2.09, Ga at 2.46 Å"}, {"atom": "Cl105", "share": 0.11}]}], "other_minima": [{"uncorrected_energy_over_this_in_hse06_ev": 1.17, "unpaired_electrons": 2, "carriers": "some away from the defect"}], "unpaired_electrons_tried_in_either_method": [0, 2], "starts": {"HSE06": 3, "r²SCAN": 18}, "largest_force_ev_per_angstrom": 0.021, "relaxed_positions_of_atoms_that_moved_over_0.15_angstrom": {"Ga5": [1.37, 2.31, 10.24], "Ga13": [4.83, 6.08, 9.92], "Ga21": [9.55, 5.99, 9.22], "Ga27": [3.08, 7.58, 0.19], "Ga28": [1.88, 5.2, 9.22], "O45": [6.29, 4.95, 9.65], "O46": [9.79, 7.71, 8.65], "O62": [0.95, 2.9, 6.02], "O68": [0.87, 4.5, 3.66], "O70": [5.61, 6.35, 1.02], "O80": [1.78, 0.62, 9.6], "O85": [1.52, 6.36, 7.79], "O90": [0.26, 1.67, 3.48], "O93": [3.65, 4.84, 8.96], "O96": [0.34, 5.89, 9.97], "O103": [1.22, 3.49, 8.84], "O104": [1.84, 2.16, 1.17], "Cl105": [2.4, 5.16, 11.64]}}]}